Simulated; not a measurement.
{"formula": "CaMgAg", "space_group": "Pnma", "property": "plasma frequency and Fermi velocity", "method": {"name": "r²SCAN", "program": "The DFT code and BoltzTraP2 26.3.1", "known_error": "In our tests on 28 metals, its plasma frequencies missed the measured ones by 13% in the median and were mostly too high, most of all in the magnets Fe and FeSn, at 1.7 and 2.6 times the measured."}, "notes": ["BoltzTraP2 interpolated the bands from 2160 irreducible k-points. The sums over the Fermi surface are at 300 K, without spin–orbit coupling. The plasma frequency is Drude's, unscreened. All electrons are taken to have one mean free path λ, which isn't calculated. Correlations that make electrons heavier are left out."], "structure": {"cell": {"a": 7.489, "b": 4.503, "c": 8.83}, "sites": [["Ca", "4c", 0.0355, 0.25, 0.1763], ["Mg", "4c", 0.1381, 0.25, 0.5589], ["Ag", "4c", 0.2656, 0.25, 0.8718]], "relaxed_in": "r²SCAN", "starting_structure": "a calculated one from the Materials Cloud three-dimensional crystals database, as copied in the data set Massive Atomic Diversity"}, "values": {"plasma_frequency_eV": 4.72, "rms_fermi_velocity_1e5_m_per_s": 6.43, "resistivity_times_mean_free_path_1e-16_ohm_m2": 15.3, "lowest_plasma_frequency_eV": 4.3, "highest_plasma_frequency_eV": 5.13, "resistivity_times_mean_free_path_along_best_axis_1e-16_ohm_m2": 12.9, "resistivity_times_mean_free_path_along_worst_axis_1e-16_ohm_m2": 18.4}, "ground_state": {"method": "r²SCAN", "program": "dft", "energy_above_hull_meV_per_atom": 0, "magnetic_order": "none"}, "notes_on_the_results": {"notes": ["The plasma frequency is 5.13 eV along b, 4.69 along a and 4.30 along c, with a root mean square of 4.72.", "The resistivity times λ is 12.9 × 10⁻¹⁶ Ω m² along b, 15.6 along a and 18.4 along c, with a harmonic mean of 15.3."]}, "run_times": {"this_property": ["r²SCAN single point with band energies, 10 runs (12 atoms, 168 k-points): from 10 s (bands at 60 k-points) to 88 s (bands at 1,080 k-points) on 16 vCPUs, summing to 6.6 min.", "BoltzTraP2, band interpolation and Boltzmann transport, 5 runs (12 atoms, 8 bands): from 6 s (60 irreducible k-points) to 27 s (2,160 irreducible k-points) on 4 vCPUs (Intel Xeon), summing to 58 s.", "Together these used 1.8 vCPU-hours."]}}